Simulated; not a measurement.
{"formula": "Mg2RhB6", "space_group": "Pbam", "property": "optical response and colour of a metal", "method": {"name": "r²SCAN", "program": "dft", "known_error": "In our tests on 21 metals, its reflectance near 633 nm missed the measured one by 4 percentage points in the median, but by 19 to 28 in copper, TiN and AuAl₂, and in an earlier test by 38 in VN."}, "notes": ["The spectrum is that of independent particles, without local fields or spin–orbit coupling. The free electrons' damping isn't calculated, but taken as 0.1 eV. The transitions between bands are smeared by 0.1 eV, and their lifetimes, which would smooth peaks and dips, are left out.", "A reflectance is a flat surface's at normal incidence, and the colour is that of its mirror reflection in daylight. They and ε are means over polarisations. The film is free-standing and has that mean ε, and the sunlight is AM1.5G. The sphere is far smaller than the wavelength, and a value for a range is a mean over photon energy."], "caution": "Some of these results are doubtful; see the notes after them.", "structure": {"cell": {"a": 8.834, "b": 11.069, "c": 3.43}, "sites": [["Mg", "4g", 0.0553, 0.128, 0], ["Mg", "4g", 0.1751, 0.4144, 0], ["Rh", "4g", 0.142, 0.6811, 0], ["B", "4h", 0.0189, 0.2884, 0.5], ["B", "4h", 0.0556, 0.565, 0.5], ["B", "4h", 0.0929, 0.9749, 0.5], ["B", "4h", 0.1306, 0.8194, 0.5], ["B", "4h", 0.2043, 0.2391, 0.5], ["B", "4h", 0.2447, 0.0792, 0.5]], "relaxed_in": "r²SCAN", "starting_structure": "a calculated one from the Open Quantum Materials Database"}, "values": {"unscreened_plasma_energy_of_free_electrons_eV": null, "polarisation_of_plasmon_and_onset": "none, as they are those of the mean ε", "lowest_plasmon_eV": null, "interband_onset_eV": null, "reflectance_percent": {"450 nm": 42, "550 nm": 44, "633 nm": 44, "650 nm": 44}, "permittivity_at_633_nm": {"ε1": 14, "ε2": 14}, "interband_ε2": {"0.5 eV": 2.9, "0.75 eV": 5.5, "1 eV": 6.6, "1.25 eV": 8.1, "1.5 eV": 11, "2 eV": 15, "3 eV": 14, "5 eV": 7.6}, "colour_CIELAB": {"L*": 72, "a*": 1, "b*": 2, "C*": 2}, "sunlight_absorbed_by_an_opaque_piece_percent": 58, "daylight_through_a_10_nm_film_percent": 29, "width_of_hyperbolic_range_eV": 0.0, "absorption_of_a_small_sphere_in_water_um2_per_um3": {"400 to 700 nm": 10, "700 to 1350 nm": 2.4}, "mean_interband_ε2_from_800_to_2500_nm": 6.9}, "ground_state": {"method": "r²SCAN", "program": "dft", "energy_above_hull_meV_per_atom": 0, "magnetic_order": "none"}, "notes_on_the_results": {"notes": ["In this method it is a semimetal, whose few free carriers depend on how the Fermi level is smeared. Their plasma energy comes out about 1.3 eV (1.1 along a, 1.4 along b and 1.3 along c), which is too rough to count as a value, and the plasmon gets none either.", "Up to 8 eV, the mean ε₂ of the transitions between bands has local peaks of 15 at 2.1 eV and 14 at 3.7 eV. It is already over 1 at 0.3 eV, the lowest energy that is looked at, so no onset is given.", "At 633 nm, depending on the polarisation, it reflects 48% along a, 42% along b and 43% along c, a contrast of 6 points.", "The absorption of a small sphere of it in water has no strong, clear peak between 0.5 and 5 eV, but rises to 42 μm² per μm³ by 5 eV. The sphere's plasmon needs ε₁ near −3.5 and a small ε₂.", "From 3.94 eV to 5.72 eV, ε₁ is negative for one polarisation and positive for another, and that is the widest of several such stretches. But to count as hyperbolic it has to be larger in size than ε₂ in both, and no such range is 0.05 eV wide. Within that stretch it comes nearest at 4.64 eV, where ε is 4.3 + 6.6i along a, 2.6 + 6.4i along b and −2.3 + 10i along c."]}, "run_times": {"this_property": ["r²SCAN single point with independent-particle optics (36 atoms, 180 k-points, 90-point k-mesh for the optics, 247 bands, k·p interpolation between the k-points): 60 s on 16 vCPUs (AMD EPYC)."]}}